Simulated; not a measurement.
{"formula": "BaCoTeO6", "space_group": "C2", "property": "magnetic ordering temperature, exchange couplings and magnons", "method": {"name": "r²SCAN+U (U = 2.3 eV on Co) fit to collinear orders' energies, with a classical Monte Carlo", "program": "The DFT code and UppASD 6.0.2", "known_error": "On oxides and fluorides with a U it was mostly too low, and came within a quarter of the measured ordering temperature for 7 of 9 in our first test but only 1 of 11 in a second, where it gave 0.1 to 2 times the measured one, and it was far too high for a ferromagnetic iodide."}, "notes": ["The couplings are from the energies of collinear orders, with the relaxed crystal held. 16 runs were made, in cells of up to 36 atoms. The k-meshes have 18 to 36 points.", "The magnons are from linear spin-wave theory without anisotropy.", "The Curie–Weiss temperature is much rougher than an ordering temperature, and can have the wrong sign where couplings compete.", "A coupling's neighbours are the number of such pairs that an atom of its first site has, on average.", "With the same couplings, quantum spins S would have mean-field and Curie–Weiss temperatures (S + 1)/S times as large as these classical ones.", "With a U the couplings and magnons may still be too strong. Classical spins order too low, which can hide that in the temperature.", "The values leave out spin–orbit coupling.", "The remaining notes are on the crystal's structure and ground state.", "The crystal's structure is within 0.1 Å of space group P312.", "In our tests on oxides, the gap in r²SCAN with a U missed measured ones by 0.5 eV on average, and was about as often too wide as too narrow.", "r²SCAN+U can choose the wrong magnetic order, or give one to a crystal that really has none.", "With a U, an order of the d orbitals can distort a crystal far more than it really does."], "caution": "The crystal's structure or ground state is in some doubt; see the notes after the results.", "structure": {"cell": {"a": 5.086, "b": 8.734, "c": 5.837, "beta": 90.56}, "sites": [["Ba", "2a", 0, 0, 0], ["Co", "2b", 0, 0.6698, 0.5], ["Te", "2b", 0, 0.3325, 0.5], ["O", "4c", 0.1124, 0.5029, 0.6855], ["O", "4c", 0.1875, 0.8032, 0.685], ["O", "4c", 0.1967, 0.1903, 0.6862]], "relaxed_in": "r²SCAN+U (U = 2.3 eV on Co)", "starting_structure": "a calculated one from the Alexandria database"}, "values": {"neel_temperature_K": 3.5, "mean_field_temperature_K": 5.0, "curie_weiss_temperature_K": -2.5, "model_keeps_the_order": true, "magnon_bandwidth_meV": 3.2, "fastest_magnon_speed_km_per_s": 1.2, "slowest_magnon_speed_km_per_s": 0.63, "mean_spins_with_what_they_induce_μB": {"Co": 1.0}, "chief_couplings": [{"pair": "Co–Co", "distance_Å": 5.05, "neighbours": 4, "spins": "opposed", "J_meV": -0.21}, {"pair": "Co–Co", "distance_Å": 5.09, "neighbours": 2, "spins": "parallel", "J_meV": 0.15}, {"pair": "Co–Co", "distance_Å": 5.84, "neighbours": 2, "spins": "opposed", "J_meV": -0.01}, {"pair": "Co–Co", "distance_Å": 7.7, "neighbours": 2, "spins": "opposed", "J_meV": -0.06}, {"pair": "Co–Co", "distance_Å": 7.74, "neighbours": 4, "spins": "parallel", "J_meV": 0.0}]}, "ground_state": {"method": "r²SCAN+U", "program": "dft", "energy_above_hull_meV_per_atom": 3, "magnetic_order": "antiferromagnetic"}, "notes_on_the_results": {"notes": ["They are fitted to E = −Σ J e·e over pairs of unit vectors, so a positive J favours parallel spins. There are 7 couplings, out to 8.7 Å, which take in those of longer bonds. Of the couplings, 2 are too small to tell from none, and taken as none. The fit has no separate term for one bond within that reach. The fit misses the energies by 0.01 meV per spin, where those energies span 0.96 meV per spin.", "All of one atom's couplings add up to: Co +1.28 meV. In such a sum each counts as positive where it favours this order. In the model, parallel spins lie 0.96 meV per spin above this order, with the structure held.", "In the model this order is stable against every small turn, so no spiral, canting or other order lies lower.", "The remaining notes are on the crystal's structure and ground state.", "The crystal's relaxation began in space group P312 with 9 atoms in the primitive cell, and didn't keep that symmetry."]}, "run_times": {"this_property": ["r²SCAN+U single point, 2 runs (18 atoms, 36 k-points, spin-polarised): 24 to 38 s each on 4 vCPUs (AMD EPYC).", "r²SCAN+U single point, 14 runs (36 atoms, spin-polarised): from 20 s (18 k-points) to 50 s (3×3×3 k-mesh) on 16 vCPUs (AMD EPYC), summing to 7.2 min.", "UppASD, classical Heisenberg Monte Carlo temperature scan with the model's ground state and spin waves (2 spins and 14 couplings per cell, supercells of some thousands of spins): 15 s on 16 vCPUs (Intel Xeon).", "Together these used 2.1 vCPU-hours."]}}